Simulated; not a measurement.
{"series": "CHCHC(CHC)CHC*, on the clean faces of conductors", "what_changes": "the face", "about": "These values are gathered from the members' own records, and the series may have further members that aren't given here. A pair of members is compared in the methods that have both. The methods disagree on it if two put it in opposite orders, each by more than any stated margin, and it's otherwise too close to tell if one is within that margin. Signs are counted likewise. A percentage is null where the mean size is within the margin. Agreement between methods doesn't show that they're right.", "quantities": [{"quantity": "the energy of 7 CH4(g) → CHCHC(CHC)CHC* + 12 H2(g), in eV", "methods_and_checks": ["Plane-wave PAW DFT. rev-vdW-DF2 made the structures and vibrations, from starts that learned potentials proposed, and r²SCAN+rVV10, optB88-vdW and RPBE are single points on those structures. optB88-vdW is close kin to rev-vdW-DF2, so their agreement shows little, and RPBE has no dispersion, so it binds large fragments too weakly. A star marks what is adsorbed. Each fragment is alone in its cell on a clean face, where a film that grows is crowded and rough. Energies are electronic, with no zero-point energy unless they say so. Against 9 binding energies of H, O and small molecules on Ru, Rh and Ir, derived from measurements, the mean absolute error was 0.33 eV (29% of the mean size) in rev-vdW-DF2, 0.49 (43%) in r²SCAN+rVV10, 0.33 (29%) in optB88-vdW and 0.29 (25%) in RPBE. In rev-vdW-DF2, all of them were too strong. RPBE's error is mostly that of NH₃ and two alkanes, which it binds too weakly or not at all. In rev-vdW-DF2, 7 differences between them of over 0.2 eV (0.61 on average) were 25% off, and 100% had the right sign. So rev-vdW-DF2 missed our pass mark (0.2 eV and 25%, with differences under 50% off and 85% right in sign). Trends between faces are barely tested. No measured case had a halogen, a precursor or a large ligand, or was on Mo or a compound."], "members": [{"member": "Co(0001)", "note": "It changes the cell's moment by -5.2 μB in rev-vdW-DF2, but by -2.0 in r²SCAN+rVV10, so their magnetic states may differ.", "rev-vdW-DF2": 7.7, "r²SCAN+rVV10": 9.28, "optB88-vdW": 7.95, "RPBE": 10.66}, {"member": "Ni(111)", "rev-vdW-DF2": 8.04, "r²SCAN+rVV10": 9.0, "optB88-vdW": 8.25, "RPBE": 10.81}], "agreement": {"margin": 0.05, "all methods but RPBE": {"on_each_member's_sign": {"agree": 2, "disagree": 0}, "on_each_pair's_order": {"agree": 0, "disagree": 1}}, "all methods": {"on_each_member's_sign": {"agree": 2, "disagree": 0}, "on_each_pair's_order": {"agree": 0, "disagree": 1}}, "r²SCAN+rVV10 against rev-vdW-DF2": {"on_each_member's_sign": {"agree": 2, "disagree": 0}, "on_each_pair's_order": {"agree": 0, "disagree": 1}, "mean_difference": 1.27, "mean_absolute_difference_as_percent_of_the_mean_size": 16.1, "mean_absolute_difference_in_changes_between_members_as_percent_of_their_mean_size": 182.4}, "optB88-vdW against rev-vdW-DF2": {"on_each_member's_sign": {"agree": 2, "disagree": 0}, "on_each_pair's_order": {"agree": 1, "disagree": 0}, "mean_difference": 0.23, "mean_absolute_difference_as_percent_of_the_mean_size": 2.9, "mean_absolute_difference_in_changes_between_members_as_percent_of_their_mean_size": 11.8}, "RPBE against rev-vdW-DF2": {"on_each_member's_sign": {"agree": 2, "disagree": 0}, "on_each_pair's_order": {"agree": 1, "disagree": 0}, "mean_difference": 2.87, "mean_absolute_difference_as_percent_of_the_mean_size": 36.4, "mean_absolute_difference_in_changes_between_members_as_percent_of_their_mean_size": 55.9}}}]}